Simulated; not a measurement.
{"formula": "HgIn2Se3S", "space_group": "P1", "property": "relaxed structure and formation energy", "method": {"name": "r²SCAN+rVV10", "program": "dft"}, "notes": ["A learned potential took the relaxation's first steps, and DFT finished it. No distortion of lower symmetry was looked for, except any that an order of spins or orbitals brings, so the crystal may be unstable against one.", "The values with spin–orbit coupling rest on a further run, with no atom moved. All the others leave it out.", "The hull is built from a list of measured and predicted phases of these elements, in the same method. Most of those were relaxed by a learned potential and then loosely by DFT, which in a few left the potential's cell as it was.", "A label such as In1 counts that element's sites, in the structure's order.", "Our list of phases has no other structure of this formula, so none was compared.", "Without spin–orbit coupling, a narrow gap in r²SCAN+rVV10 of a compound of Sb, Te, Hg or Tl can be too wide as well as too narrow."], "structure": {"cell": {"a": 5.815, "b": 5.837, "c": 7.047, "alpha": 65.5, "beta": 65.67, "gamma": 89.54}, "sites": [["Hg", "1a", 0, 0, 0], ["In", "1a", 0.2484, 0.7509, 0.5065], ["In", "1a", 0.4924, 0.5039, 1.0007], ["Se", "1a", 0.0859, 0.1399, 0.2827], ["Se", "1a", 0.6266, 0.5799, 0.2812], ["Se", "1a", 0.8568, 0.3732, 0.7209], ["S", "1a", 0.3952, 0.8861, 0.7366]], "relaxed_in": "r²SCAN+rVV10", "before_relaxation": {"source": "a calculated one from the Open Quantum Materials Database", "space_group": "P1", "cell": {"a": 5.954, "b": 5.982, "c": 7.161, "alpha": 65.43, "beta": 65.66, "gamma": 89.23}, "sites": [["Hg", "1a", 0, 0, 0], ["In", "1a", 0.2521, 0.7533, 0.5049], ["In", "1a", 0.4966, 0.5057, 0.9977], ["Se", "1a", 0.0975, 0.1423, 0.2765], ["Se", "1a", 0.6285, 0.5869, 0.2767], ["Se", "1a", 0.8657, 0.3807, 0.7188], ["S", "1a", 0.3915, 0.881, 0.7393]]}}, "values": {"formation_energy_eV_per_atom": -0.579, "energy_above_hull_meV_per_atom": 16, "cohesive_energy_eV_per_atom": 3.04, "band_gap_eV": 1.1, "gap_is_direct": true, "least_direct_gap_eV": 1.1, "density_g_per_cm3": 5.97, "volume_Å3_per_atom": 27.78, "magnetic_order": "none", "formation_energy_with_spin_orbit_eV_per_atom": -0.583, "band_gap_with_spin_orbit_eV": 1.01, "least_direct_gap_with_spin_orbit_eV": 1.01, "dimensions_of_bonding": 3, "is_polar": true, "nearest_neighbours_Å": {"In–S": 2.48, "Hg–S": 2.58, "In–Se": 2.59}, "neighbours": {"Hg": "1 S at 2.58 Å and 3 Se (2 at 2.66 and 1 at 2.68 Å) [HgSSe₃ tetrahedron, angles 105 to 114°]", "In1 and In2": "1 S at 2.48 to 2.49 Å and 3 Se at 2.59 to 2.61 Å [InSSe₃ tetrahedron, angles 103 to 121°]", "Se1, Se2 and Se3": "2 In at 2.59 to 2.61 Å and 1 Hg at 2.66 to 2.68 Å", "S": "2 In at 2.48 and 2.49 Å and 1 Hg at 2.58 Å"}, "lowest_mixture_of_other_formulas": [{"formula": "HgIn2Se4", "space_group": "I-4", "share_of_atoms": 0.75, "formation_energy_eV_per_atom": -0.576, "structure_is_from": "the Materials Project"}, {"formula": "HgIn2S4", "space_group": "Fd-3m", "share_of_atoms": 0.25, "formation_energy_eV_per_atom": -0.653, "structure_is_from": "the Materials Project"}], "energy_above_that_mixture_meV_per_atom": 16}, "notes_on_the_results": {"notes": ["Through its 3 Se and 1 S, Hg shares corners with 8 In. Through its 3 Se and 1 S, each In shares corners with 4 Hg and 4 In (In–S/Se–In 104 to 108°).", "The formation energy is relative to solid Hg, fcc In, trigonal Se and orthorhombic S₈.", "No moments survive from a start with parallel spins.", "The band gap is direct, at Γ."], "on_the_method": {"known_error": "On compounds with a large volume per atom in our tests, it missed measured formation enthalpies by 0.06 eV per atom and volumes by 1.7% on average. Its competing phases and elements may have used any of our builds. Put on one zero, their energies agreed within 0.13 meV per atom in nine of ten, but about one magnetic run in fifty ended in another state."}}, "run_times": {"relaxation_and_ground_state": ["The learned potential PET-MAD, first guess at the structure, which DFT may not use (7 atoms): 9 s on 4 vCPUs (AMD EPYC).", "r²SCAN+rVV10 single point, 2 runs (7 atoms): 12 s (36 k-points) and 22 s (4×4×4 k-mesh, spin-polarised) on 4 vCPUs (Intel Xeon).", "r²SCAN+rVV10 single point (7 atoms, 240 k-points): 17 s on 16 vCPUs (Intel Xeon).", "r²SCAN+rVV10 relaxation (7 atoms, 4×4×4 k-mesh, 6 steps): 12 s on 16 vCPUs (Intel Xeon).", "r²SCAN+rVV10 single point with band energies (7 atoms, 4×4×4 k-mesh, bands at 196 k-points): 17 s on 16 vCPUs (Intel Xeon).", "r²SCAN+rVV10 single point with band energies (7 atoms, 4×4×4 k-mesh, bands at 7 k-points): 10 s on 4 vCPUs (Intel Xeon).", "r²SCAN+rVV10+SOC single point with band energies (7 atoms, 36 k-points, bands at 11 k-points): 22 s on 16 vCPUs (Intel Xeon).", "Together these used 22 vCPU-minutes."]}}